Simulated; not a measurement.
{"material": "amorphous Al₀.₅Si₀.₅N₁.₁₇ on monolayer MoTe₂", "family": "amorphous insulators on monolayer channels", "design": {"channel": "MoTe2", "host": "Al", "guest": "Si", "share": 0.5, "nitrogen": 1}, "what": "one periodic stack of amorphous Al₀.₅Si₀.₅N₁.₁₇ and monolayer MoTe₂, with two interfaces", "formula": "Al43Mo12H8N103Si43Te24", "method": "A stack is periodic, with one perfect trigonal prismatic sheet of 12 formula units between the two faces of a film of the insulator. The film was melted and quenched alone by the learned potential PET-MAD, with every mass set to 25 u, and four hydrogens on each face, which extra anions balance (two H₂O in an oxide). Restraints kept it within 21 Å, the anions apart, and each hydrogen on an anion near its face. That potential, with D3's dispersion, laid the sheet on the film and set the stack's height. Then r²SCAN+rVV10 relaxed its atoms for up to about eight steps at Γ, and r²SCAN at one other k-point lined up the sheet and the film's middle by the potentials at their atoms. The insulator's edges are medians over 5 cells of the glass alone, which PET-MAD quenched and r²SCAN relaxed. They are from PBE0 with 1/ε∞ of exact exchange, in one snapshot of PET-MAD's zero-point and 300 K vibrations. The sheet is cut from the 2H crystal, as r²SCAN+rVV10 relaxes that. Its edges are the free sheet's in HSE06, each moved as spin–orbit coupling moves r²SCAN's. The code is our DFT code, but for the crystal, the spin–orbit shifts and the glass's ε∞, which are VASP's. VASP is version 6.6.1, in our patched build r9 for the channel, and its unpatched build for the permittivity. Stacks and cells of the glass are tested by their structures, with limits of our own, and those that fail are left out of the means. A stack fails if its film flew apart in the melt, if its film is polarised, if it holds a molecule of N₂, or if it partly crystallised. A cell of the glass fails for either of the last two reasons, and also counts as partly crystallised if neighbouring cations' bond-order vectors q₆ overlap by over 0.5 on average. One with a bond between two anions is also run in r²SCAN on 2×2×2 k-points, and fails unless it has a gap of at least 0.5 eV there. Any that fail several tests are counted under only one. The method's own check against measurements was made without these tests. A film counts as polarised if its ions' formal charges, such as −2 for O, add up to a dipole of over 15 e Å, or if its potential varies by over 1 eV with depth. That potential is r²SCAN's at the atoms, less the bulk glass's, averaged over each of six layers 3 Å deep, and without the part that the two surfaces share in the median of this design's films.", "check_against_measurements": {"summary": "This method failed its check, against 20 barriers for holes by photoemission on MoS₂ and WS₂ of one or more layers. A change of insulator was 1.31 eV off (root mean square), where 0.5 was allowed and predicting no change gives 1.28. The values were 1.0 eV off, and the worst, one each of TiO₂ and ZnO, 2.5 eV. Three changes of channel on silica were 0.95 eV off, against 0.57. Six conduction edges by internal photoemission were from 0.4 eV too low to 1.4 eV too high. These figures are from before hydrogen was tethered to the anions in the melt. The channel's gap, which the barrier for electrons subtracts, is unchecked, as are the density, the permittivity and the bonds.", "properties": {}}, "caveats": ["A stack has a gap if r²SCAN gives it over 0.3 eV at its one k-point. The others are averaged in, and the mean is unsound if they are the majority.", "By our own rule, a cell is partly crystallised if its cations' strongest Bragg peak is over half a perfect crystal's. Glassy ones have 0.15 to 0.4 of it, and some lie between.", "The hybrid's gaps of these glasses can miss those of real films by about 2 eV either way. Silica's is 9.9 eV against a measured 8.9 (Afanas'ev and Stesmans, 2000).", "The quick quench leaves defects in some films, such as molecules of water, or silicon with under four anions."], "caution": "Some of these results are doubtful; see the notes after them.", "this_stack": {"electron_barrier_ev": 1.352, "hole_barrier_ev": 1.538, "r2scan_gap_at_one_k_point_ev": 1.048}, "mean_of_all_stacks": {"electron_barrier_ev": 1.534, "hole_barrier_ev": 1.356, "percent_with_a_gap": 75.0}, "stacks_in_the_mean": "8 of 16", "partly_crystallised": false, "strongest_bragg_peak_of_the_cations": 0.267, "closest_pair_across_without_hydrogen": {"atoms": "Te–Al", "angstrom": 3.31}, "hydrogens_on_no_anion": 0, "oxygens_with_two_or_more_hydrogens": 0, "silicons_with_under_four_anions": 4, "quench_ps": 13.8, "structure_from_learned_potential": {"lattice_angstrom": [[12.271, 0.0, 0.0], [-6.135, 10.627, 0.0], [0.0, 0.0, 26.795]], "sites_fractional": [["Mo", 0.1623, 0.6624, 0.0759], ["Te", 0.8296, 0.3294, 0.0072], ["Te", 0.8294, 0.3293, 0.1407], ["Mo", 0.3305, 0.9973, 0.0776], ["Te", 0.9975, 0.6641, 0.0081], ["Te", 0.9954, 0.6621, 0.1426], ["Mo", 0.1612, 0.1639, 0.0758], ["Te", 0.8317, 0.8305, 0.0066], ["Te", 0.8283, 0.8294, 0.1403], ["Mo", 0.3267, 0.4949, 0.0729], ["Te", 0.997, 0.1631, 0.0065], ["Te", 0.9933, 0.1627, 0.1418], ["Mo", 0.4969, 0.8308, 0.0747], ["Te", 0.161, 0.4972, 0.0069], ["Te", 0.162, 0.4939, 0.142], ["Mo", 0.4968, 0.3298, 0.074], ["Te", 0.1629, 0.9962, 0.0121], ["Te", 0.161, 0.9963, 0.1438], ["Mo", 0.663, 0.6628, 0.0729], ["Te", 0.3274, 0.327, 0.0071], ["Te", 0.3318, 0.332, 0.1405], ["Mo", 0.8293, 0.9971, 0.0734], ["Te", 0.4955, 0.6639, 0.0064], ["Te", 0.4924, 0.6587, 0.139], ["Mo", 0.662, 0.1634, 0.074], ["Te", 0.329, 0.8314, 0.0104], ["Te", 0.3305, 0.8285, 0.1436], ["Mo", 0.8299, 0.497, 0.0743], ["Te", 0.4929, 0.1603, 0.0077], ["Te", 0.4988, 0.166, 0.1426], ["Mo", 0.9951, 0.8283, 0.0758], ["Te", 0.6631, 0.4952, 0.0064], ["Te", 0.6629, 0.4973, 0.141], ["Mo", 0.9963, 0.3292, 0.0741], ["Te", 0.6621, 0.9968, 0.0067], ["Te", 0.6634, 0.9991, 0.141], ["N", 0.5501, 0.4977, 0.4732], ["N", 0.9394, 0.6164, 0.6233], ["N", 0.264, 0.2957, 0.4681], ["Si", 0.001, 0.7581, 0.587], ["Si", 0.5557, 0.7528, 0.752], ["N", 0.5293, 0.9151, 0.6469], ["N", 0.2779, 0.8108, 0.8818], ["N", 0.259, 0.6477, 0.5478], ["N", 0.8194, 0.0569, 0.4291], ["N", 0.6599, 0.1471, 0.3972], ["N", 0.5398, 0.1244, 0.4859], ["Si", 0.0979, 0.6527, 0.3921], ["N", 0.5438, 0.7724, 0.418], ["N", 0.7486, 0.4198, 0.4715], ["Si", 0.7998, 0.9613, 0.7172], ["Si", 0.605, 0.4945, 0.6431], ["N", 0.7926, 0.018, 0.6596], ["N", 0.0706, 0.8758, 0.6313], ["Si", 0.4462, 0.9513, 0.3282], ["Al", 0.7206, 0.2877, 0.5107], ["Si", 0.4318, 0.1088, 0.6896], ["Al", 0.7476, 0.6892, 0.3603], ["Al", 0.8796, 0.2166, 0.7523], ["Al", 0.6177, 0.3833, 0.355], ["N", 0.968, 0.5298, 0.5318], ["Si", 0.9523, 0.8452, 0.7616], ["Si", 0.1768, 0.876, 0.325], ["N", 0.244, 0.7294, 0.7684], ["Si", 0.1068, 0.5279, 0.5457], ["N", 0.1883, 0.0105, 0.8883], ["Al", 0.6588, 0.0157, 0.8103], ["Si", 0.8009, 0.1884, 0.4249], ["Al", 0.9835, 0.4722, 0.7702], ["Si", 0.9242, 0.1239, 0.8469], ["N", 0.3025, 0.6019, 0.8314], ["N", 0.4622, 0.4348, 0.6783], ["Si", 0.9811, 0.6393, 0.2883], ["N", 0.6732, 0.4104, 0.6733], ["N", 0.0836, 0.4241, 0.3213], ["Al", 0.2337, 0.4868, 0.3838], ["N", 0.3313, 0.5477, 0.446], ["N", 0.5073, 0.6961, 0.5196], ["N", 0.1044, 0.3296, 0.4121], ["Al", 0.0571, 0.9289, 0.4008], ["N", 0.2397, 0.6506, 0.3811], ["N", 0.6905, 0.8045, 0.5889], ["N", 0.6392, 0.8267, 0.2379], ["N", 0.0047, 0.8988, 0.4776], ["Al", 0.2661, 0.7982, 0.5335], ["Al", 0.3818, 0.1068, 0.5212], ["N", 0.0955, 0.8407, 0.7368], ["Al", 0.5465, 0.377, 0.7265], ["Al", 0.3763, 0.7632, 0.6547], ["Si", 0.6721, 0.2842, 0.6381], ["Al", 0.0415, 0.1433, 0.2768], ["Si", 0.168, 0.8682, 0.6738], ["N", 0.9813, 0.8475, 0.8249], ["N", 0.8493, 0.2599, 0.4842], ["N", 0.5207, 0.4098, 0.3077], ["Si", 0.114, 0.2085, 0.443], ["Al", 0.6792, 0.4336, 0.8415], ["Si", 0.1421, 0.9337, 0.508], ["N", 0.7293, 0.3395, 0.3259], ["Al", 0.274, 0.2995, 0.6666], ["Al", 0.0746, 0.6088, 0.6555], ["Al", 0.3895, 0.5459, 0.6717], ["N", 0.5106, 0.1627, 0.6346], ["Si", 0.1264, 0.3502, 0.7169], ["N", 0.1344, 0.4679, 0.7543], ["Al", 0.4801, 0.74, 0.2615], ["N", 0.4604, 0.2099, 0.7396], ["N", 0.7319, 0.1955, 0.6619], ["N", 0.0247, 0.5594, 0.4415], ["Si", 0.4889, 0.442, 0.5363], ["N", 0.2218, 0.4231, 0.6647], ["Si", 0.0128, 0.2941, 0.3569], ["N", 0.0324, 0.6234, 0.8146], ["Al", 0.909, 0.4227, 0.3266], ["N", 0.9201, 0.5054, 0.2581], ["N", 0.99, 0.5805, 0.7171], ["N", 0.5994, 0.5273, 0.5807], ["N", 0.1519, 0.818, 0.3934], ["N", 0.2957, 0.8592, 0.3041], ["N", 0.8395, 0.6476, 0.4681], ["N", 0.4286, 0.2818, 0.526], ["Si", 0.4966, 0.9674, 0.5027], ["Si", 0.2579, 0.4307, 0.4901], ["Al", 0.296, 0.7065, 0.315], ["Al", 0.1747, 0.0476, 0.616], ["Si", 0.8645, 0.7774, 0.4987], ["N", 0.7294, 0.9146, 0.3417], ["Si", 0.6604, 0.1863, 0.3343], ["N", 0.0377, 0.0689, 0.4115], ["N", 0.7513, 0.349, 0.5821], ["Al", 0.3934, 0.8811, 0.7709], ["N", 0.208, 0.2087, 0.6122], ["Si", 0.7545, 0.2433, 0.8356], ["Al", 0.4974, 0.0171, 0.609], ["Al", 0.5045, 0.6237, 0.4596], ["Si", 0.6887, 0.6168, 0.7932], ["N", 0.6928, 0.5369, 0.387], ["Si", 0.3865, 0.6201, 0.5612], ["N", 0.2666, 0.0041, 0.4662], ["N", 0.6162, 0.457, 0.7845], ["N", 0.1658, 0.2885, 0.2509], ["N", 0.3511, 0.4627, 0.5437], ["N", 0.938, 0.969, 0.7376], ["Al", 0.4697, 0.7002, 0.835], ["N", 0.4852, 0.0193, 0.7257], ["Al", 0.6786, 0.9154, 0.4484], ["Si", 0.646, 0.8261, 0.5326], ["Al", 0.0721, 0.3523, 0.6276], ["N", 0.6223, 0.9466, 0.5097], ["N", 0.9732, 0.0425, 0.8773], ["N", 0.9557, 0.1559, 0.3278], ["N", 0.8482, 0.3272, 0.7869], ["N", 0.4742, 0.8175, 0.3233], ["Si", 0.4755, 0.5094, 0.328], ["N", 0.4195, 0.6584, 0.6225], ["Si", 0.9949, 0.8978, 0.3058], ["N", 0.9733, 0.2744, 0.6917], ["N", 0.5909, 0.679, 0.8003], ["Si", 0.8579, 0.1739, 0.6459], ["Si", 0.5848, 0.7959, 0.3547], ["Si", 0.7285, 0.6894, 0.5954], ["Al", 0.2311, 0.0168, 0.7577], ["Al", 0.9198, 0.6815, 0.8271], ["N", 0.0407, 0.1569, 0.5028], ["N", 0.7367, 0.3463, 0.8739], ["Al", 0.6383, 0.0431, 0.6954], ["Si", 0.2942, 0.9133, 0.4268], ["N", 0.6033, 0.133, 0.8161], ["N", 0.1502, 0.0743, 0.7956], ["N", 0.6647, 0.8163, 0.7086], ["N", 0.216, 0.0539, 0.5496], ["N", 0.4027, 0.6539, 0.7262], ["N", 0.507, 0.2676, 0.4077], ["Si", 0.4902, 0.1153, 0.7779], ["N", 0.1079, 0.41, 0.5096], ["N", 0.9407, 0.2265, 0.5931], ["N", 0.5909, 0.6626, 0.3338], ["N", 0.4049, 0.9586, 0.554], ["Si", 0.093, 0.7032, 0.7558], ["N", 0.8323, 0.6839, 0.7576], ["N", 0.7563, 0.6051, 0.8534], ["Al", 0.2316, 0.214, 0.5425], ["Al", 0.3646, 0.7141, 0.4324], ["Al", 0.7736, 0.9166, 0.2778], ["N", 0.5587, 0.0757, 0.2984], ["N", 0.2239, 0.7652, 0.6611], ["N", 0.5212, 0.8489, 0.797], ["Al", 0.9315, 0.0088, 0.4709], ["Si", 0.6974, 0.5177, 0.4493], ["N", 0.0484, 0.4845, 0.609], ["N", 0.2707, 0.0275, 0.6846], ["N", 0.73, 0.6427, 0.6551], ["Al", 0.0011, 0.3955, 0.447], ["Al", 0.8362, 0.5942, 0.687], ["Si", 0.9035, 0.5482, 0.4775], ["Al", 0.2186, 0.4458, 0.2819], ["Al", 0.2801, 0.9504, 0.8631], ["N", 0.357, 0.8417, 0.4685], ["Si", 0.0697, 0.9984, 0.8503], ["N", 0.9015, 0.8351, 0.36], ["Al", 0.2039, 0.6797, 0.8404], ["N", 0.1748, 0.2413, 0.7241], ["Si", 0.5266, 0.1416, 0.42], ["Al", 0.963, 0.2394, 0.5272], ["N", 0.4179, 0.9988, 0.3881], ["Si", 0.0689, 0.1243, 0.7616], ["N", 0.9936, 0.594, 0.3448], ["Al", 0.8853, 0.0213, 0.3709], ["N", 0.3436, 0.994, 0.8], ["Al", 0.4283, 0.3162, 0.4544], ["N", 0.0437, 0.7938, 0.2822], ["N", 0.9413, 0.9688, 0.2655], ["N", 0.9, 0.3135, 0.387], ["N", 0.7874, 0.1253, 0.8566], ["Si", 0.2733, 0.5986, 0.7675], ["Al", 0.6502, 0.8624, 0.6425], ["N", 0.3283, 0.4653, 0.3374], ["N", 0.9898, 0.1879, 0.7912], ["Si", 0.8998, 0.4782, 0.5881], ["N", 0.7449, 0.0493, 0.7502], ["N", 0.7666, 0.8451, 0.4881], ["N", 0.8664, 0.7467, 0.5615], ["N", 0.1151, 0.7972, 0.5395], ["N", 0.3155, 0.6182, 0.262], ["N", 0.1408, 0.9905, 0.3349], ["H", 0.6601, 0.7958, 0.2064], ["H", 0.448, 0.3293, 0.2938], ["H", 0.2306, 0.2811, 0.23], ["H", 0.854, 0.4752, 0.231], ["H", 0.282, 0.7936, 0.9186], ["H", 0.7155, 0.3231, 0.9104], ["H", 0.1623, 0.9895, 0.9244], ["H", 0.7529, 0.651, 0.8844]]}, "structure_after_r2scan": {"lattice_angstrom": [[12.271, 0.0, 0.0], [-6.135, 10.627, 0.0], [0.0, 0.0, 26.795]], "sites_fractional": [["Mo", 0.113, 0.6887, 0.0711], ["Te", 0.7975, 0.3715, 0.0108], ["Te", 0.7966, 0.3717, 0.1307], ["Mo", 0.2982, 0.0581, 0.0722], ["Te", 0.9651, 0.7067, 0.9998], ["Te", 0.9627, 0.7056, 0.141], ["Mo", 0.1128, 0.1908, 0.0717], ["Te", 0.7989, 0.8733, 0.0074], ["Te", 0.7983, 0.8737, 0.1277], ["Mo", 0.2958, 0.5555, 0.0687], ["Te", 0.9654, 0.2072, 0.9996], ["Te", 0.9603, 0.2047, 0.1412], ["Mo", 0.4811, 0.8739, 0.0696], ["Te", 0.1283, 0.5396, 0.9995], ["Te", 0.1321, 0.5392, 0.1412], ["Mo", 0.4808, 0.3724, 0.0696], ["Te", 0.1302, 0.0425, 0.0034], ["Te", 0.1296, 0.0392, 0.1419], ["Mo", 0.6147, 0.6896, 0.0679], ["Te", 0.2959, 0.3714, 0.0091], ["Te", 0.299, 0.3749, 0.13], ["Mo", 0.7964, 0.0566, 0.0687], ["Te", 0.4636, 0.7071, 0.9984], ["Te", 0.4619, 0.704, 0.1375], ["Mo", 0.6122, 0.1879, 0.0702], ["Te", 0.2959, 0.8749, 0.0122], ["Te", 0.2982, 0.8729, 0.1326], ["Mo", 0.7974, 0.5562, 0.0699], ["Te", 0.4619, 0.2042, 1.0], ["Te", 0.4662, 0.2083, 0.1415], ["Mo", 0.9805, 0.8719, 0.0703], ["Te", 0.631, 0.5375, 0.9991], ["Te", 0.6305, 0.5405, 0.1396], ["Mo", 0.9817, 0.3727, 0.0706], ["Te", 0.6295, 0.0399, 0.9988], ["Te", 0.6305, 0.0381, 0.1405], ["N", 0.5605, 0.4942, 0.4744], ["N", 0.9421, 0.6081, 0.6247], ["N", 0.2754, 0.2939, 0.4695], ["Si", 0.0068, 0.7503, 0.5879], ["Si", 0.5528, 0.7317, 0.7559], ["N", 0.5208, 0.898, 0.6429], ["N", 0.2799, 0.7978, 0.8836], ["N", 0.2746, 0.652, 0.5605], ["N", 0.8314, 0.0519, 0.4304], ["N", 0.6702, 0.1427, 0.3983], ["N", 0.5518, 0.1213, 0.4869], ["Si", 0.1081, 0.6502, 0.3931], ["N", 0.5559, 0.77, 0.4189], ["N", 0.76, 0.4172, 0.4729], ["Si", 0.7941, 0.9411, 0.716], ["Si", 0.608, 0.4856, 0.6449], ["N", 0.7831, 0.9978, 0.6594], ["N", 0.0737, 0.8696, 0.6315], ["Si", 0.4559, 0.9472, 0.3296], ["Al", 0.7285, 0.2818, 0.5102], ["Si", 0.4347, 0.0973, 0.6894], ["Al", 0.7586, 0.6862, 0.3619], ["Al", 0.8779, 0.1973, 0.7533], ["Al", 0.6269, 0.3793, 0.3554], ["N", 0.9784, 0.527, 0.5334], ["Si", 0.9541, 0.8316, 0.7631], ["Si", 0.1855, 0.8733, 0.3262], ["N", 0.2442, 0.7108, 0.7694], ["Si", 0.1174, 0.5258, 0.5501], ["N", 0.2011, 0.0061, 0.8867], ["Al", 0.6568, 0.9976, 0.8101], ["Si", 0.8114, 0.1827, 0.4253], ["Al", 0.9815, 0.4559, 0.7722], ["Si", 0.9249, 0.1064, 0.847], ["N", 0.3001, 0.5859, 0.8355], ["N", 0.4634, 0.4219, 0.6791], ["Si", 0.993, 0.636, 0.289], ["N", 0.6778, 0.4007, 0.6748], ["N", 0.095, 0.4221, 0.3229], ["Al", 0.2425, 0.4852, 0.384], ["N", 0.3421, 0.5471, 0.4475], ["N", 0.5195, 0.6934, 0.5218], ["N", 0.1155, 0.3291, 0.4139], ["Al", 0.0681, 0.927, 0.4016], ["N", 0.2497, 0.6487, 0.382], ["N", 0.7005, 0.7982, 0.591], ["N", 0.6448, 0.8255, 0.2372], ["N", 0.0144, 0.8958, 0.479], ["Al", 0.2772, 0.798, 0.534], ["Al", 0.3905, 0.1021, 0.5233], ["N", 0.0961, 0.8254, 0.7372], ["Al", 0.547, 0.3642, 0.7279], ["Al", 0.3613, 0.7536, 0.6339], ["Si", 0.6719, 0.2755, 0.6372], ["Al", 0.0534, 0.1404, 0.277], ["Si", 0.168, 0.857, 0.674], ["N", 0.988, 0.8365, 0.8262], ["N", 0.8614, 0.2568, 0.4845], ["N", 0.5279, 0.406, 0.3094], ["Si", 0.1266, 0.2076, 0.4434], ["Al", 0.6804, 0.4184, 0.8428], ["Si", 0.1509, 0.9283, 0.5092], ["N", 0.7402, 0.3368, 0.3266], ["Al", 0.2746, 0.2901, 0.6663], ["Al", 0.0727, 0.596, 0.6578], ["Al", 0.3904, 0.535, 0.6762], ["N", 0.5094, 0.1589, 0.6343], ["Si", 0.1226, 0.3355, 0.7174], ["N", 0.1306, 0.4485, 0.7573], ["Al", 0.4855, 0.739, 0.2603], ["N", 0.4649, 0.1966, 0.7402], ["N", 0.7185, 0.1675, 0.6533], ["N", 0.0359, 0.557, 0.4429], ["Si", 0.4989, 0.4343, 0.5371], ["N", 0.221, 0.414, 0.6657], ["Si", 0.0239, 0.291, 0.3576], ["N", 0.0329, 0.6093, 0.8162], ["Al", 0.9197, 0.4195, 0.3272], ["N", 0.9315, 0.5033, 0.259], ["N", 0.9888, 0.565, 0.7189], ["N", 0.6064, 0.5191, 0.5824], ["N", 0.1603, 0.8157, 0.3947], ["N", 0.3048, 0.8568, 0.3057], ["N", 0.8502, 0.6449, 0.4682], ["N", 0.4408, 0.2764, 0.5259], ["Si", 0.5077, 0.9645, 0.5038], ["Si", 0.2697, 0.4294, 0.4912], ["Al", 0.3038, 0.7029, 0.3154], ["Al", 0.1792, 0.0412, 0.6169], ["Si", 0.8743, 0.7732, 0.4998], ["N", 0.7385, 0.9158, 0.3412], ["Si", 0.6719, 0.1837, 0.3353], ["N", 0.0509, 0.0678, 0.4132], ["N", 0.7556, 0.3433, 0.582], ["Al", 0.3931, 0.8627, 0.768], ["N", 0.2091, 0.2013, 0.6116], ["Si", 0.753, 0.2254, 0.8365], ["Al", 0.5239, 0.0252, 0.6084], ["Al", 0.5154, 0.621, 0.4611], ["Si", 0.6915, 0.6053, 0.7969], ["N", 0.7029, 0.5329, 0.3878], ["Si", 0.4048, 0.6131, 0.5643], ["N", 0.277, 0.9975, 0.4684], ["N", 0.6177, 0.4454, 0.7862], ["N", 0.1745, 0.2869, 0.2508], ["N", 0.3629, 0.4591, 0.5448], ["N", 0.9347, 0.9516, 0.7377], ["Al", 0.4673, 0.6848, 0.8388], ["N", 0.4885, 0.0053, 0.7245], ["Al", 0.6903, 0.9117, 0.4498], ["Si", 0.6593, 0.8239, 0.5347], ["Al", 0.0697, 0.3395, 0.6292], ["N", 0.6335, 0.9435, 0.5114], ["N", 0.9826, 0.0339, 0.8781], ["N", 0.9713, 0.1529, 0.3295], ["N", 0.8465, 0.3089, 0.7873], ["N", 0.4823, 0.8132, 0.3242], ["Si", 0.4868, 0.5085, 0.3297], ["N", 0.4408, 0.6546, 0.6266], ["Si", 0.0037, 0.8955, 0.3066], ["N", 0.967, 0.2596, 0.6916], ["N", 0.5979, 0.6713, 0.8065], ["Si", 0.8541, 0.1536, 0.6441], ["Si", 0.5961, 0.7945, 0.3549], ["Si", 0.7361, 0.6816, 0.5971], ["Al", 0.2324, 0.0008, 0.7576], ["Al", 0.9234, 0.6701, 0.8299], ["N", 0.0546, 0.1564, 0.5042], ["N", 0.7331, 0.3268, 0.8747], ["Al", 0.6366, 0.0187, 0.693], ["Si", 0.3037, 0.9084, 0.4281], ["N", 0.6029, 0.1165, 0.8166], ["N", 0.1515, 0.0608, 0.7942], ["N", 0.6559, 0.7969, 0.7101], ["N", 0.223, 0.0484, 0.5507], ["N", 0.4034, 0.6191, 0.7354], ["N", 0.5184, 0.2642, 0.4085], ["Si", 0.4919, 0.0981, 0.7772], ["N", 0.1223, 0.4126, 0.5123], ["N", 0.9436, 0.2143, 0.5933], ["N", 0.6035, 0.6609, 0.3357], ["N", 0.4174, 0.9581, 0.5553], ["Si", 0.0945, 0.6877, 0.7572], ["N", 0.8341, 0.6712, 0.7605], ["N", 0.7597, 0.5904, 0.8562], ["Al", 0.2277, 0.203, 0.5417], ["Al", 0.3772, 0.7123, 0.4316], ["Al", 0.7805, 0.9145, 0.2768], ["N", 0.5681, 0.0728, 0.3003], ["N", 0.2197, 0.7523, 0.6603], ["N", 0.5184, 0.8316, 0.7981], ["Al", 0.9437, 0.007, 0.4719], ["Si", 0.7075, 0.5135, 0.4499], ["N", 0.0495, 0.4741, 0.6109], ["N", 0.273, 0.0155, 0.6856], ["N", 0.7343, 0.6333, 0.6571], ["Al", 0.0102, 0.392, 0.4474], ["Al", 0.8373, 0.5814, 0.6891], ["Si", 0.9139, 0.5457, 0.4786], ["Al", 0.2283, 0.444, 0.2819], ["Al", 0.2883, 0.9391, 0.8632], ["N", 0.3663, 0.8349, 0.4701], ["Si", 0.0774, 0.9882, 0.8506], ["N", 0.9107, 0.8359, 0.3619], ["Al", 0.2046, 0.6654, 0.8425], ["N", 0.1702, 0.2258, 0.7225], ["Si", 0.5368, 0.1376, 0.421], ["Al", 0.9734, 0.2366, 0.5279], ["N", 0.4276, 0.9941, 0.3899], ["Si", 0.0674, 0.1076, 0.7602], ["N", 0.0055, 0.591, 0.3456], ["Al", 0.8961, 0.0154, 0.3711], ["N", 0.3444, 0.9758, 0.7985], ["Al", 0.4394, 0.3119, 0.4552], ["N", 0.0513, 0.7901, 0.2843], ["N", 0.9491, 0.9653, 0.2661], ["N", 0.9094, 0.308, 0.3872], ["N", 0.7882, 0.108, 0.8561], ["Si", 0.2719, 0.5763, 0.7716], ["Al", 0.6198, 0.8193, 0.6432], ["N", 0.3398, 0.4675, 0.338], ["N", 0.9886, 0.1691, 0.7912], ["Si", 0.9037, 0.4721, 0.5885], ["N", 0.7421, 0.032, 0.7498], ["N", 0.7775, 0.8419, 0.4899], ["N", 0.8726, 0.7374, 0.5621], ["N", 0.1235, 0.7912, 0.5407], ["N", 0.3219, 0.6161, 0.2617], ["N", 0.1497, 0.9882, 0.3356], ["H", 0.6653, 0.7956, 0.2052], ["H", 0.4522, 0.3263, 0.2962], ["H", 0.2324, 0.2835, 0.2245], ["H", 0.8781, 0.4721, 0.228], ["H", 0.2669, 0.7816, 0.9208], ["H", 0.7553, 0.3384, 0.9115], ["H", 0.1863, 0.0059, 0.9237], ["H", 0.7514, 0.6307, 0.8881]]}, "definitions": "The barrier for holes is the channel's valence edge less the insulator's, and that for electrons is the insulator's conduction edge less the channel's. By our own rule, the glass's valence edge passes over one filled level for every 20 anions, which in oxides usually puts it 0.2 to 0.7 eV under the highest, and with nitrogen can put it further. Its conduction edge passes over up to as many empty levels that are spread over fewer than ten atoms.", "notes_on_the_results": {"caveats": ["The barriers rest on the dipoles of the film's faces, which the potential and the assumed amount of hydrogen set, and the standard errors leave that out. The potential feels no long-range field, and nothing keeps a film unpolarised. So a stack's barriers are for the film's middle, between faces whose own can differ by up to 1 eV in the stacks that count. An insulator that is grown on a sheet may meet it quite differently, and its screening of the sheet's gap isn't included."]}, "run_times": ["r²SCAN and HSE06 on the channel in our DFT code, 2 runs (3 to 12 atoms): 17 to 235 s each on 16 vCPUs (AMD EPYC, Intel Xeon).", "melt, quench and vibrations of the glass with PET-MAD, 6 runs (130 atoms): 1,259 to 3,785 s each on 4 vCPUs (AMD EPYC, Intel Xeon).", "r²SCAN relaxation of the glass in our DFT code, 5 runs (130 atoms): 117 to 394 s each on 16 vCPUs (AMD EPYC, Intel Xeon).", "levels of the glass in our DFT code, once with HSE06 and twice with dielectric-dependent PBE0, 5 runs (130 atoms): 137 to 277 s each on 16 vCPUs (AMD EPYC, Intel Xeon).", "r²SCAN relaxation of the glass in our DFT code, with no result: 255 s on 16 vCPUs (Intel Xeon).", "melt and quench of the film with PET-MAD, 16 runs (197 atoms): 2,802 to 4,890 s each on 4 vCPUs (AMD EPYC).", "relaxation of the sheet on the film with PET-MAD and D3, 16 runs (233 atoms): 451 to 1,094 s each on 4 vCPUs (AMD EPYC).", "r²SCAN+rVV10 relaxation of the stack in our DFT code, 16 runs (233 atoms): 116 to 344 s each on 16 vCPUs (AMD EPYC, Intel Xeon)."]}